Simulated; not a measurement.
{"formula": "LiTl2Cr3F12", "space_group": "C2", "property": "magnetic ground state among collinear orders", "method": {"name": "r²SCAN+U (U = 1 eV on Cr)", "program": "dft", "known_error": "On oxides and halides with a U in our tests, it told rightly whether a magnet has a net moment or is an antiferromagnet in 158 of 184, missed measured ordered moments by 0.3 μB on average, and gave an order to 10 of 11 that really have none. Its competing phases and elements may have used any of our builds. Put on one zero, their energies agreed within 0.13 meV per atom in nine of ten, but about one magnetic run in fifty ended in another state."}, "notes": ["The moments are spins alone, and a site's is that within a sphere whose radius is about 0.4 of its atom's shortest bond.", "A label such as Cr2 counts that element's sites, in the structure's order.", "The values with spin–orbit coupling rest on a further run, with no atom moved and the spins started along c. All the others leave it out.", "In our tests on five chlorides and bromides, the gap in r²SCAN with a U was up to 1.5 eV too narrow. We have tested no fluoride, whose gap may be several eV too narrow."], "caution": "Some of these results are doubtful; see the notes after them.", "values": {"magnetic_order": "antiferromagnetic", "kind_of_order_is_decided_in_this_method": true, "net_moment_μB_per_formula_unit": 0.0, "site_moments_μB": {"Cr2": [2.34, -2.34], "Cr1": [2.37, -2.37], "F5": [0.03, -0.03]}, "with_spin_orbit": {"sizes_of_spin_moments_μB": {"Cr": 2.35}}, "without_it_on_the_same_k_points": {"sizes_of_spin_moments_μB": {"Cr": 2.35}}, "list_of_orders": [{"order": "spins opposed in 2/3 of the Cr–Cr pairs at 3.61 Å and half at 6.26 Å", "energy_meV_per_magnetic_atom": -0.5}, {"order": "spins opposed in 2/3 of the Cr–Cr pairs at 3.61 Å and 2/3 at 6.26 Å", "energy_meV_per_magnetic_atom": -0.5}, {"order": "the ground state's order (spins opposed in 2/3 of the Cr–Cr pairs at 3.61 Å and 1/3 at 6.26 Å)", "energy_meV_per_magnetic_atom": -0.4}, {"order": "spins opposed in 1/3 of the Cr–Cr pairs at 3.61 Å and half at 6.26 Å", "energy_meV_per_magnetic_atom": -0.1}, {"order": "parallel spins", "energy_meV_per_magnetic_atom": 0}]}, "structure": {"cell": {"a": 12.424, "b": 7.226, "c": 7.331, "beta": 125.69}, "sites": [["Li", "2a", 0, 0, 0], ["Tl", "4c", 0.1407, 0.4165, 0.3634], ["Cr", "2b", 0, 0.0141, 0.5], ["Cr", "4c", 0.2488, 0.7643, 0.0016], ["F", "4c", 0.0799, 0.0244, 0.3473], ["F", "4c", 0.119, 0.2109, 0.6855], ["F", "4c", 0.1232, 0.8243, 0.6892], ["F", "4c", 0.1268, 0.2121, 0.0614], ["F", "4c", 0.1328, 0.8161, 0.0761], ["F", "4c", 0.184, 0.514, 0.9359]], "relaxed_in": "r²SCAN+U (U = 1 eV on Cr)", "starting_structure": "a calculated one from the Alexandria database"}, "ground_state": {"method": "r²SCAN+U", "program": "dft", "energy_above_hull_meV_per_atom": 13}, "notes_on_the_results": {"notes": ["By their coarse meshes of k-points, the list's energies can be several meV off.", "The lowest orders that were compared lie within 1 meV per magnetic atom of each other, so in this method the crystal would order only below about 10 K, if at all, unless other pairs of spins couple more strongly.", "The crystal's relaxation began in space group R-3m with 18 atoms in the primitive cell, and didn't keep that symmetry.", "Spins are opposed in all of the Cr2–Cr2 pairs at 3.61 Å and in half of the Cr1–Cr2 pairs at 3.61 Å. The spins form (010) layers 1.8 Å apart, two up and two down. The pairs that F bridges at over 140° are Cr–F–Cr at 3.62 Å (141°), all opposed.", "This is the lowest state found from 15 collinear starts. The list's distances and energies, per Cr, are from rougher runs with fewer k-points, on one structure from earlier in the search, far from the final one. With the two compared states relaxed and with the full k-points, this state lies 1.0 meV per Cr below parallel spins. The order that is lowest in the list has no final run to set against this one, so the pattern of the opposed spins is in doubt. The list leaves out further states, from 0.0 up.", "Parallel spins gain 9.6 meV per Cr by a distortion that changes the crystal's symmetry, to which an opposed order led, and the comparison allows for that."]}}